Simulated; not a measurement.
{"formula": "NdPmO2Se", "space_group": "P3m1", "property": "refractive index and optical absorption", "method": {"name": "r²SCAN by independent particles, moved to HSE06's gap, without excitons, local fields, phonons or spin–orbit coupling", "program": "our DFT code", "known_error": "We have no test with 4f electrons held in the core, and in our tests on 54 other crystals with direct gaps over 1.2 eV, it missed the refractive index measured below the gap by 3% on average."}, "notes": ["The 4f electrons of Nd and Pm are held in the core, so every transition from or to them is missing, and the real crystal can absorb light below these onsets.", "The onsets share the error of HSE06's gap. In our tests on six semiconductors with 4f electrons in the core, HSE06's gap was narrower than the measured one, mostly an edge of absorption, by 0.35 eV on average and by up to 0.6.", "The remaining notes are on the crystal's structure and ground state.", "Nd and Pm are calculated as trivalent, with their 4f electrons held in the core, so those moments and levels are left out. Their PAW files are pslibrary's, regenerated with an added f projector that was set by agreement with VASP.", "The gap in r²SCAN is usually too narrow, but the 4f levels that are left out, above all Pr's and Tb's, can really lie inside a wide gap, and make the real one narrower still."], "structure": {"cell": {"a": 3.987, "c": 7.015}, "sites": [["Nd", "1a", 0, 0, 0], ["Pm", "1b", "1/3", "2/3", 0.4225], ["O", "1a", 0, 0, 0.3386], ["O", "1b", "1/3", "2/3", 0.0877], ["Se", "1c", "2/3", "1/3", 0.7098]], "relaxed_in": "r²SCAN", "starting_structure": "a calculated one from the Open Quantum Materials Database"}, "values": {"refractive_index_at_long_wavelengths": 2.25, "electronic_permittivity": 5.08, "refractive_index_at_589_nm": 2.33, "refractive_index_at_589_nm_by_polarisation": {"across c": 2.32, "along c": 2.36}, "birefringence_at_long_wavelengths": 0.034, "birefringence_at_589_nm": 0.035, "abbe_number": 22, "onset_of_direct_absorption_at_1_per_μm_eV": 4.08, "onset_above_band_gap_eV": 0.95, "onset_of_direct_absorption_at_10_per_μm_eV": 4.6, "direct_absorption_at_589_nm_per_μm": 0, "efficiency_of_an_ideal_solar_cell_0.5_μm_thick_by_direct_absorption_percent": 0.0}, "ground_state": {"method": "r²SCAN", "program": "our DFT code", "energy_above_hull_meV_per_atom": 1, "magnetic_order_without_4f_moments": "none"}, "notes_on_the_results": {"notes": ["Every transition is moved up by 0.52 eV, which makes the least direct gap 3.60 eV, as in HSE06. The band gap in HSE06 is 3.13 eV, and without phonons nothing is absorbed between the two.", "The transition across r²SCAN's least direct gap, at Γ, is weak: its Kane energy 2|p|²/m is 0.06 eV, as a mean over polarisations (0.09 across c and 0.00 along c). That is summed over the 2 transitions within about 0.03 eV of the lowest. The first transition at that point whose mean Kane energy is 1 eV or more lies 0.64 eV higher.", "Direct absorption that is under 1 per μm, but can still matter in a thick piece, begins at the least direct gap of 3.60 eV.", "Some polarisation reaches 1 per μm at 4.06 eV, and at 4.21 eV all of them do, a spread of 0.15 eV. By axis, it is first reached at 4.06 eV across c and 4.21 eV along c.", "Up to 11 eV, the mean ε₂, smoothed by 0.1 eV, has a peak of 11 at 7.5 eV.", "Sunlight (AM1.5G) offers 1.2 mA/cm² above the band gap of 3.13 eV, of which a film 500 nm thick on a mirror, with no reflection at its front, absorbs 0.0 by direct transitions. With only the radiative loss of a perfect absorber with that gap, a film's efficiency would be 0.0%. With so indirect a gap a real film also absorbs with a phonon's help, as silicon does, and could be far more efficient."]}, "run_times": {"this_property": ["Our DFT code, HSE06 single point (5 atoms, 144 k-points): 14 s on 16 vCPUs (Intel Xeon).", "Our DFT code, r²SCAN single point with independent-particle optics (5 atoms, 196 k-points, 55 bands, k·p interpolation between the k-points): 31 s on 4 vCPUs (Intel Xeon).", "Our DFT code, r²SCAN single point with independent-particle optics (5 atoms, 196 k-points, 1 k-point for the optics, 20 empty bands): 12 s on 4 vCPUs (Intel Xeon).", "Together these used 6.6 vCPU-minutes."]}}